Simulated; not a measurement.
{"formula": "Sr2NdTaO6", "space_group": "P2_1/c", "property": "point defect", "of": {"defect": "interstitial H"}, "method": {"name": "HSE06 supercell at one k-point, with the atoms held where r²SCAN left them after a search in PBEsol, and corrected for its size", "program": "VASP 6.6.1, with our DFT code for the band gap and the permittivities, and pydefect 0.10.1 for the correction", "known_error": "Hydrogen's levels were 0.09 eV from measured ones on average in eight semiconductors, though in wide gaps it came out deep where a shallow state is also seen."}, "notes": ["Charges from +1 to −1 were calculated, in a supercell of 80 atoms whose images lie 11.7 Å apart. There, at one mean-value k-point, away from Γ, VASP relaxed eleven defect structures with PBEsol, and then, with r²SCAN, the best at each charge that the defect held. A relaxation stops, often at its first step in the second functional, once it is predicted to gain under 4 meV more in the first or 8 meV in the second, and that gain is counted. One that runs out of steps may have up to 50 meV left. The size correction (after Kumagai and Oba) uses a static permittivity of 27 to 36 by axis.", "Only its likeliest places were calculated, so a lower one may have been missed. Only the nearest neighbours are listed, so longer bonds may be left out.", "In such a compound of Ta, HSE06's gap may be too wide as well as too narrow, and the levels' depths err with it.", "The remaining notes are on the crystal's structure and ground state.", "Nd is calculated as trivalent, with its 4f electrons held in the core, so their moment and levels are left out. Its PAW file is pslibrary's, regenerated with an added f projector that was set by agreement with VASP.", "The gap in r²SCAN is usually too narrow, but the 4f levels that are left out, above all Pr's and Tb's, can really lie inside a wide gap, and make the real one narrower still.", "The ground state's values with spin–orbit coupling are our DFT code's without it, plus the changes that VASP finds in r²SCAN, since our DFT code can't add it with our PAW files that hold 4f electrons in the core."], "values": {"host_band_gap_eV": 5.27, "stable_charges": [1, -1], "transition_levels": [{"charges": "+1/-1", "above_valence_band_eV": 4.12, "below_conduction_band_eV": 1.15}]}, "structure": {"cell": {"a": 5.871, "b": 6.015, "c": 10.203, "beta": 124.82}, "sites": [["Sr", "4e", 0.2604, 0.0443, 0.7487], ["Nd", "2a", 0, 0, 0], ["Ta", "2d", 0.5, 0, 0.5], ["O", "4e", 0.1772, 0.0352, 0.2722], ["O", "4e", 0.2735, 0.6863, 0.0469], ["O", "4e", 0.3732, 0.2729, 0.555]], "relaxed_in": "r²SCAN", "starting_structure": "a measured one from the Crystallography Open Database"}, "ground_state": {"method": "r²SCAN", "program": "our DFT code", "energy_above_hull_meV_per_atom": 0, "magnetic_order_without_4f_moments": "none"}, "notes_on_the_results": {"notes": ["VASP then ran HSE06 on four of the defect's structures and on the perfect cell, with the atoms held. Those are the states that were stable in r²SCAN or might become so, and the hybrid hasn't tested any other charge. The valence-band top is the perfect cell's highest level, moved by r²SCAN's step from its k-point to the true top, and the gap of 5.3 eV is HSE06's by our DFT code. These values leave out spin–orbit coupling, which narrows the ground state's gap by 0.06 eV. The 4f electrons of Nd are held in the core, so any band edge, level or trapping that they would bring is left out.", "As the Fermi level rises through the gap, the defect's charge goes from +1 to −1. (+1/−1) lies 4.12 eV above the valence-band top and 1.15 eV below the conduction-band bottom. It takes more than one electron at once (negative U), and there the charge 0 lies 1.14 eV higher.", "Counting from the valence-band top, the study from r²SCAN's energies, in the same gap, has (+1/−1) at 4.03 eV.", "At a charge of +1, it has 1 O at 1.00 Å. At a charge of −1, it has 1 Ta at 1.99 Å, 2 O at 2.16 to 2.19 Å, 1 Nd at 2.30 Å and 2 Sr at 2.43 to 2.52 Å, and one O atom has moved 0.8 Å away from it."]}, "run_times": {"this_property": ["Our DFT code, r²SCAN single point (20 atoms, 36 k-points): 9 s on 4 vCPUs (Intel Xeon 6975P-C).", "Our DFT code, HSE06 single point with band energies (20 atoms, 24 k-points, bands at 4 k-points): 97 s on 16 vCPUs (AMD EPYC).", "Our DFT code, r²SCAN single point with band energies (20 atoms, 64 k-points, bands at 4 k-points): 29 s on 4 vCPUs (AMD EPYC).", "Our DFT code, r²SCAN DFPT Γ-point phonons, permittivity and Born charges with their ground state (20 atoms, 36 k-points, 144-point k-mesh for the field's response in a reduced basis): 9.6 min on 16 vCPUs (AMD EPYC).", "pydefect, finite-size charge corrections, 19 runs: 2 to 3 s each on 4 vCPUs (AMD EPYC), summing to 45 s.", "Its runs, timed or not, include those on the perfect crystal, and the semilocal search for the defect's structures."]}}